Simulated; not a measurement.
{"series": "Core levels of the products of the adsorption of compounds of Sb on bare Cu(111)", "what_changes": "the ligands", "about": "These values are gathered from the members' own records, and the series may have further members that aren't given here. A pair of members is compared in the methods that have both. The methods disagree on it if two put it in opposite orders, each by more than any stated margin, and it's otherwise too close to tell if one is within that margin. Signs are counted likewise. A percentage is null where the mean size is within the margin. Agreement between methods doesn't show that they're right.", "quantities": [{"quantity": "Sb 3d5/2 binding energy from the Fermi level, in eV", "methods_and_checks": ["Plane-wave PAW DFT in VASP 6.6.1, as the difference of total energies with and without a core hole, corrected on a surface for the hole's periodic images. Each functional takes the same structure, which r²SCAN+rVV10 in our DFT code relaxed, mostly from a learned potential's proposal. Each element's binding energies are tied to one measured line, so the functionals' agreement on their size shows little, and it's their changes between members that test them. The runs have a frozen core, and on our test molecules r²SCAN's 2p shifts of Al, Si, P and S were on average 6 to 7% larger than all-electron PySCF's, by up to 0.6 eV, and some metals' were off by as large a share or more. A small shift whose initial- and final-state parts nearly cancel can be off by a larger one. A member with unlike atoms of an element gives the sort that its note names. Unless the quantity names an element, that atom can be of another element from one member to the next, as the one that binds comes first. Outside metals each face has its own zero, its vacuum level, so a change of binding energy between faces includes that of their potentials, and spectra wouldn't show it as it stands. Members can differ in their site and coverage, and their own records have the known errors."], "members": [{"member": "SbH3", "note": "3d5/2 of Sb in H2Sb, bonded to 2 H, and to 3 Cu of the surface; its sort is unchecked against measurements", "r²SCAN": 528.1, "RPBE": 528.16, "PBEsol": 528.17}, {"member": "SbCl3", "note": "3d5/2 of Sb, bonded to 3 Cu of the surface; its sort is unchecked against measurements", "r²SCAN": 526.94, "RPBE": 527.1, "PBEsol": 527.19}, {"member": "SbBr3", "note": "3d5/2 of Sb, bonded to 3 Cu of the surface; its sort is unchecked against measurements", "r²SCAN": 526.92, "RPBE": 527.08, "PBEsol": 527.17}, {"member": "SbI3", "note": "3d5/2 of Sb, bonded to 3 Cu of the surface; its sort is unchecked against measurements", "r²SCAN": 526.94, "RPBE": 527.1, "PBEsol": 527.19}], "agreement": {"margin": 0.1, "all methods": {"on_each_member's_sign": {"agree": 4, "disagree": 0}, "on_each_pair's_order": {"agree": 3, "disagree": 0, "too_close_to_tell": 3}}, "RPBE against r²SCAN": {"on_each_member's_sign": {"agree": 4, "disagree": 0}, "on_each_pair's_order": {"agree": 3, "disagree": 0, "too_close_to_tell": 3}, "mean_difference": 0.135, "mean_absolute_difference_as_percent_of_the_mean_size": 0.0, "mean_absolute_difference_in_changes_between_members_as_percent_of_their_mean_size": 8.5}, "PBEsol against r²SCAN": {"on_each_member's_sign": {"agree": 4, "disagree": 0}, "on_each_pair's_order": {"agree": 3, "disagree": 0, "too_close_to_tell": 3}, "mean_difference": 0.205, "mean_absolute_difference_as_percent_of_the_mean_size": 0.0, "mean_absolute_difference_in_changes_between_members_as_percent_of_their_mean_size": 15.3}}}, {"quantity": "shift of the named atom's line from the free molecule's, in eV", "methods_and_checks": ["Plane-wave PAW DFT in VASP 6.6.1, as the difference of total energies with and without a core hole, corrected on a surface for the hole's periodic images. Each functional takes the same structure, which r²SCAN+rVV10 in our DFT code relaxed, mostly from a learned potential's proposal. Each element's binding energies are tied to one measured line, so the functionals' agreement on their size shows little, and it's their changes between members that test them. The runs have a frozen core, and on our test molecules r²SCAN's 2p shifts of Al, Si, P and S were on average 6 to 7% larger than all-electron PySCF's, by up to 0.6 eV, and some metals' were off by as large a share or more. A small shift whose initial- and final-state parts nearly cancel can be off by a larger one. A member with unlike atoms of an element gives the sort that its note names. Unless the quantity names an element, that atom can be of another element from one member to the next, as the one that binds comes first. Outside metals each face has its own zero, its vacuum level, so a change of binding energy between faces includes that of their potentials, and spectra wouldn't show it as it stands. Members can differ in their site and coverage, and their own records have the known errors."], "members": [{"member": "SbH3", "note": "3d5/2 of Sb in H2Sb, bonded to 2 H, and to 3 Cu of the surface; counted from free SbH3's Sb bonded to 3 H; its sort is unchecked against measurements", "r²SCAN": -2.59, "RPBE": -2.73, "PBEsol": -2.46}, {"member": "SbBr3", "note": "3d5/2 of Sb, bonded to 3 Cu of the surface; counted from free SbBr3's Sb bonded to 3 Br; its sort is unchecked against measurements", "r²SCAN": -5.47, "RPBE": -5.34, "PBEsol": -5.06}, {"member": "SbI3", "note": "3d5/2 of Sb, bonded to 3 Cu of the surface; counted from free SbI3's Sb bonded to 3 I; its sort is unchecked against measurements", "r²SCAN": -4.79, "RPBE": -4.69, "PBEsol": -4.42}], "agreement": {"margin": 0.1, "all methods": {"on_each_member's_sign": {"agree": 3, "disagree": 0}, "on_each_pair's_order": {"agree": 3, "disagree": 0}}, "RPBE against r²SCAN": {"on_each_member's_sign": {"agree": 3, "disagree": 0}, "on_each_pair's_order": {"agree": 3, "disagree": 0}, "mean_difference": 0.03, "mean_absolute_difference_as_percent_of_the_mean_size": 2.9, "mean_absolute_difference_in_changes_between_members_as_percent_of_their_mean_size": 9.4}, "PBEsol against r²SCAN": {"on_each_member's_sign": {"agree": 3, "disagree": 0}, "on_each_pair's_order": {"agree": 3, "disagree": 0}, "mean_difference": 0.303, "mean_absolute_difference_as_percent_of_the_mean_size": 7.1, "mean_absolute_difference_in_changes_between_members_as_percent_of_their_mean_size": 9.7}}}, {"quantity": "shift from the substrate's own line, of a surface atom that the species has changed, in eV", "methods_and_checks": ["Plane-wave PAW DFT in VASP 6.6.1, as the difference of total energies with and without a core hole, corrected on a surface for the hole's periodic images. Each functional takes the same structure, which r²SCAN+rVV10 in our DFT code relaxed, mostly from a learned potential's proposal. Each element's binding energies are tied to one measured line, so the functionals' agreement on their size shows little, and it's their changes between members that test them. The runs have a frozen core, and on our test molecules r²SCAN's 2p shifts of Al, Si, P and S were on average 6 to 7% larger than all-electron PySCF's, by up to 0.6 eV, and some metals' were off by as large a share or more. A small shift whose initial- and final-state parts nearly cancel can be off by a larger one. A member with unlike atoms of an element gives the sort that its note names. Unless the quantity names an element, that atom can be of another element from one member to the next, as the one that binds comes first. Outside metals each face has its own zero, its vacuum level, so a change of binding energy between faces includes that of their potentials, and spectra wouldn't show it as it stands. Members can differ in their site and coverage, and their own records have the known errors."], "members": [{"member": "SbH3", "note": "2p3/2 of surface Cu bonded to 9 Cu, and to Sb of the species; its sort is unchecked against measurements", "r²SCAN": 0.1, "RPBE": 0.11, "PBEsol": 0.11}, {"member": "SbCl3", "note": "2p3/2 of surface Cu bonded to 9 Cu, and to Cl of the species; its sort is unchecked against measurements", "r²SCAN": -0.15, "RPBE": -0.16, "PBEsol": -0.16}, {"member": "SbBr3", "note": "2p3/2 of surface Cu bonded to 9 Cu, and to Br of the species; its sort is unchecked against measurements", "r²SCAN": -0.17, "RPBE": -0.18, "PBEsol": -0.18}, {"member": "SbI3", "note": "2p3/2 of surface Cu bonded to 9 Cu, and to Sb of the species; its sort is unchecked against measurements", "r²SCAN": 0.08, "RPBE": 0.08, "PBEsol": 0.09}], "agreement": {"margin": 0.1, "all methods": {"on_each_member's_sign": {"agree": 2, "disagree": 0, "too_close_to_tell": 2}, "on_each_pair's_order": {"agree": 4, "disagree": 0, "too_close_to_tell": 2}}, "RPBE against r²SCAN": {"on_each_member's_sign": {"agree": 2, "disagree": 0, "too_close_to_tell": 2}, "on_each_pair's_order": {"agree": 4, "disagree": 0, "too_close_to_tell": 2}, "mean_difference": -0.0025, "mean_absolute_difference_as_percent_of_the_mean_size": 6.0, "mean_absolute_difference_in_changes_between_members_as_percent_of_their_mean_size": 6.7}, "PBEsol against r²SCAN": {"on_each_member's_sign": {"agree": 2, "disagree": 0, "too_close_to_tell": 2}, "on_each_pair's_order": {"agree": 4, "disagree": 0, "too_close_to_tell": 2}, "mean_difference": 0.0, "mean_absolute_difference_as_percent_of_the_mean_size": 8.0, "mean_absolute_difference_in_changes_between_members_as_percent_of_their_mean_size": 7.7}}}]}